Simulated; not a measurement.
{"formula": "Ba2Pd2Ga", "space_group": "R-3m", "property": "relaxed structure and formation energy", "method": {"name": "r²SCAN+rVV10", "program": "dft", "known_error": "On layered crystals in our tests, it missed measured formation enthalpies by 0.08 eV per atom and volumes by 1.9% on average. Its competing phases and elements may have used any of our builds. Put on one zero, their energies agreed within 0.13 meV per atom in nine of ten, but about one magnetic run in fifty ended in another state."}, "notes": ["A learned potential took the relaxation's first steps, and DFT finished it. No distortion of lower symmetry was looked for, except any that an order of spins or orbitals brings, so the crystal may be unstable against one.", "The hull is built from a list of measured and predicted phases of these elements, in the same method. Most of those were relaxed by a learned potential and then loosely by DFT, which in a few left the potential's cell as it was.", "In our tests the cohesive energies of 22 transition metals missed by 0.4 eV per atom on average, and a compound carries its elements' errors in proportion.", "The states at the Fermi level are averaged over about 0.1 eV.", "r²SCAN+rVV10 can give a metal moments that are too large, or that the real one lacks, and can choose the wrong order."], "caution": "Some of these results are doubtful; see the notes after them.", "structure": {"cell": {"a": 4.401, "c": 28.487}, "sites": [["Ba", "6c", 0, 0, 0.4259], ["Pd", "6c", 0, 0, 0.3126], ["Ga", "3a", 0, 0, 0]], "relaxed_in": "r²SCAN+rVV10", "before_relaxation": {"source": "a calculated one from the Alexandria database", "space_group": "R-3m", "cell": {"a": 4.471, "c": 29.532}, "sites": [["Ba", "6c", 0, 0, 0.4233], ["Pd", "6c", 0, 0, 0.3126], ["Ga", "3a", 0, 0, 0]]}}, "values": {"formation_energy_eV_per_atom": -0.583, "energy_above_hull_meV_per_atom": 58, "cohesive_energy_eV_per_atom": 3.86, "band_gap_eV": 0.0, "states_at_fermi_level_per_eV_per_atom": 0.57, "unenhanced_sommerfeld_coefficient_mJ_per_K2_per_mol_of_atoms": 1.35, "density_g_per_cm3": 5.81, "volume_Å3_per_atom": 31.85, "magnetic_order": "ferromagnetic", "kind_of_order_is_decided_in_this_method": false, "net_moment_μB_per_formula_unit": 0.75, "dimensions_of_bonding": 2, "is_polar": false, "nearest_neighbours_Å": {"Pd–Ga": 2.61, "Ba–Pd": 3.23}, "neighbours": {"Ba": "4 Pd (1 at 3.23 and 3 at 3.26 Å)", "Pd": "3 Ga at 2.61 Å, 3 Pd at 2.80 Å and 4 Ba (1 at 3.23 and 3 at 3.26 Å)", "Ga": "6 Pd at 2.61 Å"}, "shortest_distances_of_other_pairs_Å": {"Ba–Ga": 3.66}, "lowest_mixture_of_other_formulas": [{"formula": "Ba3Pd3Ga2", "space_group": "Pnma", "share_of_atoms": 0.8, "formation_energy_eV_per_atom": -0.66, "structure_is_from": "Alexandria"}, {"formula": "BaPd", "space_group": "P6_3/mmc", "share_of_atoms": 0.2, "formation_energy_eV_per_atom": -0.565, "structure_is_from": "the Materials Project"}], "energy_above_that_mixture_meV_per_atom": 58}, "notes_on_the_results": {"notes": ["The strongest bonds, judged by their lengths, form layers, and the shortest contact between those is Ba–Ba at 4.22 Å.", "The formation energy is relative to bcc Ba, fcc Pd (ferromagnetic in r²SCAN+rVV10, unlike the real metal; the moments lower that metal by about 10 meV per Pd atom) and α-Ga.", "Another structure of this formula, one built by analogy with a form of Ca₂Pd₂Ga, in space group C2/c, lies 51 meV per atom below the crystal. That structure has a formation energy of −0.634 eV per atom and 25.9 Å³ per atom, and is listed with 10 atoms in its primitive cell. On its own mesh of k-points, that structure's gap is zero in r²SCAN+rVV10.", "The magnetic order is undecided, since no order with opposed spins was tried.", "The Ba–Ba contact of 4.22 Å isn't counted as a bond, but is at most 5% longer than the bonds in Ba metal, so the crystal's bonding may well be three-dimensional after all."]}, "run_times": {"relaxation_and_ground_state": ["The learned potential PET-MAD, first guess at the structure, which DFT may not use (5 atoms): 11 s on 4 vCPUs (AMD EPYC).", "r²SCAN+rVV10 single point, 5 runs (5 atoms): from 8 s (256 k-points, light settings) to 21 s (256 k-points, spin-polarised, light settings) on 4 vCPUs (Intel Xeon), summing to 74 s.", "r²SCAN+rVV10 single point (5 atoms, 722 k-points, spin-polarised): 12 s on 16 vCPUs (Intel Xeon).", "r²SCAN+rVV10 relaxation, 2 runs (5 atoms, 338 k-points, 7 steps): 12 s and 22 s (spin-polarised) on 16 vCPUs (Intel Xeon).", "r²SCAN+rVV10 single point with band energies (5 atoms, 722 k-points, bands at 156 k-points, spin-polarised): 22 s on 16 vCPUs (Intel Xeon).", "Together these used 24 vCPU-minutes."]}}